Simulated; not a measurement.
{"formula": "Sr3Mn2AmO8", "space_group": "Amm2", "property": "magnetic ground state among collinear orders", "method": {"name": "r²SCAN+U (U = 1.7 eV on Mn)", "program": "dft", "known_error": "On oxides and halides with a U in our tests, it told rightly whether a magnet has a net moment or is an antiferromagnet in 158 of 184, missed measured ordered moments by 0.3 μB on average, and gave an order to 10 of 11 that really have none."}, "notes": ["The moments are spins alone, and a site's is that within a sphere whose radius is about 0.4 of its atom's shortest bond.", "A label such as Mn1 counts that element's sites, in the structure's order.", "The values with spin–orbit coupling rest on a further run, with no atom moved and the spins started along c. All the others leave it out.", "The polarisation is averaged over about 0.1 eV.", "Nearly all the compounds of Am from which the hull is built are copies of like elements' compounds, so a missing competing phase is likelier than usual.", "A partly filled 5f shell has several states in r²SCAN, and a calculation can end in one that is up to 0.1 eV per atom above the lowest, with another gap and another ranking of the magnetic orders. In our tests against measurement, r²SCAN bound trivalent americium too weakly, by about 0.8 eV for each Am atom, and tetravalent by 0.4. So it can make americium divalent where it really isn't.", "The moments on americium are the spins alone, without the orbital moment. In trivalent americium, the usual kind, the orbital moment cancels the spin, so americium may really have no moment."], "caution": "Some of these results are doubtful; see the notes after them.", "structure": {"cell": {"a": 5.437, "b": 5.474, "c": 12.268}, "sites": [["Sr", "2a", 0, 0, 0], ["Sr", "2a", 0, 0, 0.2853], ["Sr", "2b", 0.5, 0, 0.4969], ["Mn", "2a", 0, 0, 0.6395], ["Mn", "2b", 0.5, 0, 0.1408], ["Am", "2b", 0.5, 0, 0.7803], ["O", "2a", 0, 0, 0.4839], ["O", "2a", 0, 0, 0.8006], ["O", "2b", 0.5, 0, 0.2993], ["O", "2b", 0.5, 0, 0.9719], ["O", "8f", 0.2557, 0.2459, 0.6448]], "relaxed_in": "r²SCAN+U (U = 1.7 eV on Mn)", "starting_structure": "a guess, made by putting other elements into another crystal's structure, with its cell estimated from like compounds, by learned potentials and a fit to DFT's volumes"}, "values": {"magnetic_order": "ferromagnetic", "kind_of_order_is_decided_in_this_method": false, "net_moment_μB_per_formula_unit": 13.0, "magnetisation_T": 0.83, "site_moments_μB": {"Mn1": 3.04, "Mn2": 3.09, "Am": 5.47, "O2": -0.05, "O3": -0.05, "O4": -0.05}, "spin_polarisation_at_fermi_level_percent": 100, "whole_band_gap_of_the_insulating_spin_eV": 3.35, "with_spin_orbit": {"sizes_of_spin_moments_μB": {"Mn": 3.08, "Am": 5.25}, "net_spin_moment_μB_per_formula_unit": 12.83}, "without_it_on_the_same_k_points": {"sizes_of_spin_moments_μB": {"Mn": 3.06, "Am": 5.48}, "net_spin_moment_μB_per_formula_unit": 13.0}, "list_of_orders": [{"order": "parallel spins", "energy_meV_per_magnetic_atom": 0}, {"order": "spins opposed in all of the Am–Mn1 pairs at 3.22 Å, none of the Mn1–Mn2 pairs at 3.86 Å, none of the Am–Mn2 pairs at 4.42 Å and none of the Am–Am pairs at 5.44 Å", "energy_meV_per_magnetic_atom": 0.8}, {"order": "Am opposed to Mn (spins opposed in all of the Am–Mn1 pairs at 3.22 Å, none of the Mn1–Mn2 pairs at 3.86 Å, all of the Am–Mn2 pairs at 4.42 Å and none of the Am–Am pairs at 5.44 Å)", "energy_meV_per_magnetic_atom": 2.8}]}, "ground_state": {"method": "r²SCAN+U", "program": "dft", "energy_above_hull_meV_per_atom": 26}, "notes_on_the_results": {"notes": ["By their coarse meshes of k-points, the list's energies can be several meV off.", "The magnetic order is undecided, since the lowest states are too close to rank with confidence. One of them has a net moment of 0.8 μB per formula unit, and the values are for another. The pairs that O bridges at over 140° are Mn–O–Mn at 3.86 Å (176°); Am–O–Mn at 4.42 Å (180°); and Am–O–Am at 5.44 Å (170°) and 5.47 Å (170°).", "This is the lowest state found from 19 collinear starts. The list's distances and energies, per Mn or Am atom, are from rougher runs with fewer k-points, on the structure relaxed from parallel spins. The list leaves out further states, from +4.3 up.", "The electrons with a U may settle in several states, and this is the lowest that a search found in this cell. A run that starts from free atoms' orbitals, with high parallel spins, ends instead in another metallic state. Before DFT's relaxation, which may have begun from a structure that a learned potential had relaxed, that lies 5 meV per atom above the lowest state that a search of the orbitals finds.", "It is a half-metal, with its gap in the minority spin. r²SCAN puts the filled 5f levels of americium too high and the empty ones too low, which can close a gap, and then makes its magnetic order and spin polarisation unreliable.", "The crystal comes out as a metal with its U, which suits insulators: a U favours moments, and an order of charges or orbitals that would open a gap can be missed."]}}